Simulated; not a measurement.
{"material": "amorphous Sr₀.₉Si₀.₁O₀.₉₄N₀.₁ on monolayer WS₂", "family": "amorphous insulators on monolayer channels", "design": {"channel": "WS2", "host": "Sr", "guest": "Si", "share": 0.1, "nitrogen": 0.1}, "what": "one periodic stack of amorphous Sr₀.₉Si₀.₁O₀.₉₄N₀.₁ and monolayer WS₂, with two interfaces", "formula": "Sr49W12H8N6O56S24Si6", "method": "A stack is periodic, with one perfect trigonal prismatic sheet of 12 formula units between the two faces of a film of the insulator. The film was melted and quenched alone by the learned potential PET-MAD, with every mass set to 25 u, and four hydrogens on each face, which extra anions balance (two H₂O in an oxide). Restraints kept it within 21 Å, the anions apart, and each hydrogen on an anion near its face. That potential, with D3's dispersion, laid the sheet on the film and set the stack's height. Then r²SCAN+rVV10 relaxed its atoms for up to about eight steps at Γ, and r²SCAN at one other k-point lined up the sheet and the film's middle by the potentials at their atoms. The insulator's edges are medians over 5 cells of the glass alone, which PET-MAD quenched and r²SCAN relaxed. They are from PBE0 with 1/ε∞ of exact exchange, in one snapshot of PET-MAD's zero-point and 300 K vibrations. The sheet is cut from the 2H crystal, as r²SCAN+rVV10 relaxes that. Its edges are the free sheet's in HSE06, each moved as spin–orbit coupling moves r²SCAN's. The code is our DFT code, but for the crystal, the spin–orbit shifts and the glass's ε∞, which are VASP's.", "check_against_measurements": {"summary": "This method failed its check, against 20 barriers for holes by photoemission on MoS₂ and WS₂ of one or more layers. A change of insulator was 1.31 eV off (root mean square), where 0.5 was allowed and predicting no change gives 1.28. The values were 1.0 eV off, and the worst, one each of TiO₂ and ZnO, 2.5 eV. Three changes of channel on silica were 0.95 eV off, against 0.57. Six conduction edges by internal photoemission were from 0.4 eV too low to 1.4 eV too high. These figures are from before hydrogen was tethered to the anions in the melt. The channel's gap, which the barrier for electrons subtracts, is unchecked, as are the density, the permittivity and the bonds.", "properties": {}}, "caveats": ["The barriers rest on the dipoles of the film's faces, which the potential and the assumed amount of hydrogen set, and the standard errors leave that out. The potential feels no long-range field, and nothing keeps a film unpolarised. So a stack's barriers are for the film's middle, between faces whose own can differ by 2 eV. An insulator that is grown on a sheet may meet it quite differently, and its screening of the sheet's gap isn't included.", "A stack has a gap if r²SCAN gives it over 0.3 eV at its one k-point. The others are averaged in, and the mean is unsound if they are the majority.", "By our own rule, a cell is partly crystallised if its cations' strongest Bragg peak is over half a perfect crystal's. Glassy ones have 0.15 to 0.4 of it, and some lie between.", "The hybrid's gaps of these glasses can miss those of real films by about 2 eV either way. Silica's is 9.9 eV against a measured 8.9 (Afanas'ev and Stesmans, 2000).", "The quick quench leaves defects in some films, such as molecules of water, or silicon with under four anions."], "this_stack": {"electron_barrier_ev": null, "hole_barrier_ev": null, "r2scan_gap_at_one_k_point_ev": 0.258}, "mean_of_all_stacks": {"electron_barrier_ev": null, "hole_barrier_ev": null, "percent_with_a_gap": 12.5}, "partly_crystallised": false, "strongest_bragg_peak_of_the_cations": 0.233, "closest_pair_across_without_hydrogen": {"atoms": "S–O", "angstrom": 3.05}, "hydrogens_on_no_anion": 0, "oxygens_with_two_or_more_hydrogens": 0, "silicons_with_under_four_anions": 0, "quench_ps": 15.0, "structure_from_learned_potential": {"lattice_angstrom": [[10.97, 0.0, 0.0], [-5.485, 9.5, 0.0], [0.0, 0.0, 26.791]], "sites_fractional": [["W", 0.1492, 0.6369, 0.0556], ["S", 0.8171, 0.3051, 0.9966], ["S", 0.818, 0.3058, 0.1131], ["W", 0.3186, 0.9725, 0.0563], ["S", 0.9839, 0.6392, 0.9964], ["S", 0.9835, 0.6379, 0.1133], ["W", 0.1496, 0.1393, 0.0561], ["S", 0.8164, 0.8048, 0.9969], ["S", 0.8168, 0.8055, 0.1139], ["W", 0.3163, 0.4716, 0.056], ["S", 0.984, 0.1376, 0.9969], ["S", 0.9826, 0.1388, 0.1141], ["W", 0.4847, 0.8064, 0.0559], ["S", 0.1516, 0.472, 0.9968], ["S", 0.1487, 0.4706, 0.1141], ["W", 0.4849, 0.3056, 0.0559], ["S", 0.1518, 0.973, 0.999], ["S", 0.1488, 0.9707, 0.1135], ["W", 0.6512, 0.6391, 0.0555], ["S", 0.3182, 0.306, 0.9982], ["S", 0.3168, 0.3047, 0.1141], ["W", 0.8166, 0.972, 0.0553], ["S", 0.4829, 0.6383, 0.9977], ["S", 0.4839, 0.6392, 0.1137], ["W", 0.6502, 0.138, 0.0554], ["S", 0.3162, 0.8029, 0.9988], ["S", 0.3168, 0.8052, 0.1138], ["W", 0.8173, 0.4725, 0.0548], ["S", 0.4832, 0.1387, 0.9975], ["S", 0.4854, 0.1397, 0.1143], ["W", 0.9821, 0.8039, 0.0555], ["S", 0.6498, 0.4724, 0.9968], ["S", 0.6522, 0.473, 0.1136], ["W", 0.9842, 0.3046, 0.0552], ["S", 0.6495, 0.9716, 0.9966], ["S", 0.6511, 0.9729, 0.1141], ["O", 0.3027, 0.5404, 0.4656], ["Si", 0.5989, 0.3249, 0.8215], ["N", 0.1711, 0.5182, 0.8294], ["O", 0.7913, 0.9566, 0.3633], ["Si", 0.4198, 0.7109, 0.4551], ["Sr", 0.8306, 0.8995, 0.276], ["Sr", 0.4096, 0.9754, 0.7354], ["Sr", 0.3399, 0.6543, 0.7428], ["Sr", 0.3504, 0.9574, 0.5017], ["N", 0.5431, 0.1609, 0.57], ["O", 0.6896, 0.4196, 0.5127], ["O", 0.3285, 0.6042, 0.3136], ["O", 0.0355, 0.1489, 0.2845], ["Sr", 0.7806, 0.1848, 0.7679], ["O", 0.5804, 0.4096, 0.6646], ["Sr", 0.8363, 0.1849, 0.3149], ["O", 0.5374, 0.2713, 0.8772], ["O", 0.5536, 0.6981, 0.429], ["Sr", 0.1373, 0.7868, 0.3832], ["Sr", 0.7405, 0.0543, 0.4362], ["O", 0.5702, 0.1753, 0.4668], ["O", 0.5965, 0.705, 0.7303], ["O", 0.2831, 0.4015, 0.7211], ["O", 0.6233, 0.4545, 0.3936], ["Sr", 0.1399, 0.4982, 0.3907], ["Sr", 0.4859, 0.4333, 0.4715], ["Sr", 0.2937, 0.1438, 0.8993], ["O", 0.6747, 0.8491, 0.6007], ["O", 0.534, 0.4147, 0.7959], ["O", 0.7707, 0.4231, 0.8236], ["N", 0.4773, 0.8134, 0.5066], ["O", 0.0069, 0.0391, 0.6518], ["O", 0.0197, 0.8744, 0.8921], ["Sr", 0.386, 0.2517, 0.7273], ["Sr", 0.0013, 0.3317, 0.892], ["N", 0.5668, 0.6362, 0.87], ["O", 0.4673, 0.8579, 0.814], ["Sr", 0.4304, 0.4714, 0.3529], ["O", 0.9321, 0.0027, 0.4741], ["Sr", 0.4516, 0.1877, 0.383], ["Sr", 0.2975, 0.392, 0.815], ["Sr", 0.1077, 0.8397, 0.2599], ["Sr", 0.7281, 0.5824, 0.7345], ["O", 0.5601, 0.1867, 0.7868], ["O", 0.1091, 0.5931, 0.8617], ["O", 0.9242, 0.8118, 0.5353], ["Si", 0.0405, 0.9525, 0.4998], ["O", 0.9948, 0.5782, 0.4259], ["O", 0.3079, 0.0588, 0.6692], ["Sr", 0.7805, 0.373, 0.4186], ["O", 0.4239, 0.2716, 0.3048], ["O", 0.9213, 0.3873, 0.7119], ["O", 0.3056, 0.8378, 0.3056], ["O", 0.2878, 0.2759, 0.4149], ["O", 0.2008, 0.7724, 0.5655], ["O", 0.6334, 0.6666, 0.3067], ["O", 0.327, 0.6715, 0.65], ["O", 0.8018, 0.2573, 0.5196], ["Sr", 0.0523, 0.0887, 0.3707], ["O", 0.9001, 0.0508, 0.7535], ["Sr", 0.5808, 0.0692, 0.8751], ["Sr", 0.4714, 0.5673, 0.6545], ["Sr", 0.0502, 0.9194, 0.7241], ["O", 0.8879, 0.2309, 0.6113], ["Sr", 0.6585, 0.4643, 0.2764], ["Sr", 0.4894, 0.9148, 0.6075], ["O", 0.3458, 0.7679, 0.415], ["O", 0.179, 0.7561, 0.7404], ["O", 0.6311, 0.9352, 0.2615], ["Sr", 0.9994, 0.6387, 0.5099], ["Sr", 0.2604, 0.2421, 0.2422], ["O", 0.9031, 0.749, 0.7977], ["Sr", 0.0459, 0.2548, 0.6895], ["O", 0.879, 0.6579, 0.2269], ["Sr", 0.9613, 0.4745, 0.2203], ["Sr", 0.111, 0.9107, 0.6099], ["Sr", 0.9925, 0.0419, 0.8342], ["Sr", 0.8169, 0.6349, 0.8763], ["O", 0.8096, 0.1145, 0.8531], ["Sr", 0.4943, 0.6887, 0.2344], ["Si", 0.9178, 0.34, 0.5661], ["Sr", 0.9107, 0.0453, 0.5757], ["O", 0.1562, 0.2447, 0.8785], ["O", 0.219, 0.0735, 0.7953], ["Sr", 0.3815, 0.2377, 0.5966], ["Si", 0.6403, 0.2504, 0.5211], ["O", 0.9553, 0.2621, 0.4047], ["Sr", 0.7394, 0.5621, 0.5969], ["O", 0.0021, 0.8599, 0.3341], ["O", 0.4816, 0.4634, 0.2165], ["N", 0.232, 0.6515, 0.2256], ["Sr", 0.7541, 0.916, 0.683], ["Sr", 0.5345, 0.8513, 0.3464], ["Sr", 0.1693, 0.8453, 0.8267], ["Sr", 0.0772, 0.618, 0.6564], ["O", 0.3315, 0.9277, 0.8978], ["Sr", 0.7721, 0.7281, 0.3835], ["Sr", 0.6735, 0.8391, 0.8055], ["Sr", 0.3546, 0.7015, 0.8846], ["Sr", 0.659, 0.7521, 0.5239], ["Si", 0.2384, 0.671, 0.2887], ["O", 0.0764, 0.5852, 0.3094], ["O", 0.9095, 0.706, 0.6655], ["Sr", 0.5267, 0.0878, 0.2626], ["O", 0.8992, 0.4682, 0.5882], ["O", 0.49, 0.5148, 0.5632], ["Sr", 0.2935, 0.6026, 0.5574], ["O", 0.6165, 0.1117, 0.3609], ["O", 0.1091, 0.8917, 0.4588], ["Sr", 0.7039, 0.265, 0.6536], ["Sr", 0.9926, 0.5465, 0.7793], ["Sr", 0.1236, 0.2698, 0.477], ["O", 0.7553, 0.3103, 0.2597], ["O", 0.2998, 0.047, 0.22], ["O", 0.0702, 0.3944, 0.5421], ["N", 0.1623, 0.0837, 0.5365], ["O", 0.6221, 0.0393, 0.6923], ["H", 0.8508, 0.6658, 0.1936], ["H", 0.2731, 0.7347, 0.2019], ["H", 0.4998, 0.4501, 0.1824], ["H", 0.2981, 0.0311, 0.1846], ["H", 0.5515, 0.5497, 0.85], ["H", 0.5501, 0.6024, 0.9062], ["H", 0.2899, 0.8998, 0.9304], ["H", 0.0293, 0.8856, 0.9277]]}, "structure_after_r2scan": {"lattice_angstrom": [[10.97, 0.0, 0.0], [-5.485, 9.5, 0.0], [0.0, 0.0, 26.791]], "sites_fractional": [["W", 0.1535, 0.6236, 0.0559], ["S", 0.8206, 0.2944, 0.996], ["S", 0.822, 0.2947, 0.114], ["W", 0.3279, 0.9648, 0.0561], ["S", 0.9889, 0.6246, 0.9953], ["S", 0.9886, 0.6241, 0.1148], ["W", 0.1538, 0.1287, 0.0557], ["S", 0.8168, 0.7958, 0.994], ["S", 0.8182, 0.7977, 0.1168], ["W", 0.3129, 0.4589, 0.0562], ["S", 0.9876, 0.1267, 0.9966], ["S", 0.9868, 0.1274, 0.1138], ["W", 0.489, 0.7941, 0.056], ["S", 0.1526, 0.4613, 0.9957], ["S", 0.149, 0.4587, 0.1156], ["W", 0.4907, 0.294, 0.0559], ["S", 0.1509, 0.9551, 0.0003], ["S", 0.1471, 0.953, 0.1118], ["W", 0.6633, 0.6335, 0.0557], ["S", 0.3229, 0.2963, 0.9984], ["S", 0.3204, 0.2933, 0.1138], ["W", 0.8203, 0.9604, 0.0552], ["S", 0.4871, 0.625, 0.9985], ["S", 0.4886, 0.6265, 0.1135], ["W", 0.6538, 0.128, 0.0554], ["S", 0.321, 0.7919, 0.9989], ["S", 0.3215, 0.7942, 0.1136], ["W", 0.8243, 0.462, 0.055], ["S", 0.489, 0.1293, 0.9967], ["S", 0.4911, 0.1296, 0.115], ["W", 0.9685, 0.78, 0.0553], ["S", 0.6551, 0.4613, 0.9969], ["S", 0.657, 0.4613, 0.1139], ["W", 0.9875, 0.2956, 0.055], ["S", 0.6533, 0.9598, 0.9963], ["S", 0.6553, 0.9612, 0.1143], ["O", 0.2952, 0.5427, 0.4673], ["Si", 0.5993, 0.3332, 0.821], ["N", 0.1692, 0.5226, 0.8292], ["O", 0.789, 0.9569, 0.3639], ["Si", 0.4163, 0.7122, 0.4563], ["Sr", 0.8276, 0.9003, 0.2779], ["Sr", 0.4098, 0.9818, 0.7343], ["Sr", 0.3421, 0.6589, 0.741], ["Sr", 0.3484, 0.9595, 0.5016], ["N", 0.5445, 0.1698, 0.5705], ["O", 0.6964, 0.4298, 0.5125], ["O", 0.328, 0.6072, 0.3132], ["O", 0.0341, 0.1478, 0.2848], ["Sr", 0.7819, 0.1927, 0.7667], ["O", 0.5826, 0.4203, 0.6652], ["Sr", 0.8345, 0.1836, 0.3163], ["O", 0.5344, 0.2758, 0.8762], ["O", 0.5467, 0.6945, 0.4293], ["Sr", 0.1355, 0.7872, 0.3834], ["Sr", 0.7408, 0.0576, 0.4372], ["O", 0.5682, 0.185, 0.4671], ["O", 0.5989, 0.7166, 0.7299], ["O", 0.283, 0.4092, 0.7207], ["O", 0.6227, 0.4559, 0.3925], ["Sr", 0.1398, 0.4994, 0.3909], ["Sr", 0.4863, 0.4315, 0.4722], ["Sr", 0.2879, 0.1449, 0.8953], ["O", 0.67, 0.8345, 0.6026], ["O", 0.5366, 0.4262, 0.7962], ["O", 0.7718, 0.429, 0.8241], ["N", 0.4762, 0.815, 0.5081], ["O", 0.0075, 0.0451, 0.6503], ["O", 0.0238, 0.8812, 0.8919], ["Sr", 0.3918, 0.2651, 0.7265], ["Sr", 0.9968, 0.3395, 0.8897], ["N", 0.5684, 0.6486, 0.8683], ["O", 0.4633, 0.8658, 0.8138], ["Sr", 0.4292, 0.4733, 0.3541], ["O", 0.9312, 0.0045, 0.4735], ["Sr", 0.4491, 0.1879, 0.3843], ["Sr", 0.2906, 0.3914, 0.8137], ["Sr", 0.1045, 0.8397, 0.2597], ["Sr", 0.7293, 0.5937, 0.7339], ["O", 0.5613, 0.1971, 0.785], ["O", 0.1092, 0.5992, 0.8603], ["O", 0.9231, 0.8147, 0.5351], ["Si", 0.0395, 0.9543, 0.4992], ["O", 0.9937, 0.5774, 0.4261], ["O", 0.3037, 0.0661, 0.6712], ["Sr", 0.7796, 0.3731, 0.4176], ["O", 0.424, 0.2698, 0.3054], ["O", 0.9233, 0.3924, 0.7107], ["O", 0.303, 0.8402, 0.3066], ["O", 0.2873, 0.2801, 0.4143], ["O", 0.1952, 0.7711, 0.5658], ["O", 0.6309, 0.6678, 0.3071], ["O", 0.3308, 0.6807, 0.6493], ["O", 0.8031, 0.263, 0.5187], ["Sr", 0.0503, 0.0886, 0.3718], ["O", 0.9054, 0.061, 0.7531], ["Sr", 0.5757, 0.0743, 0.8726], ["Sr", 0.4824, 0.5848, 0.6508], ["Sr", 0.0551, 0.9315, 0.7232], ["O", 0.8644, 0.2158, 0.6119], ["Sr", 0.6576, 0.4649, 0.2791], ["Sr", 0.4953, 0.9182, 0.605], ["O", 0.3436, 0.77, 0.4158], ["O", 0.1806, 0.7625, 0.7401], ["O", 0.6263, 0.9342, 0.2619], ["Sr", 0.9926, 0.6389, 0.5095], ["Sr", 0.2607, 0.2418, 0.2441], ["O", 0.9079, 0.7573, 0.797], ["Sr", 0.0476, 0.2625, 0.6867], ["O", 0.8767, 0.6535, 0.2274], ["Sr", 0.9602, 0.4749, 0.2243], ["Sr", 0.1128, 0.9167, 0.609], ["Sr", 0.9889, 0.0456, 0.8345], ["Sr", 0.8181, 0.6421, 0.8738], ["O", 0.805, 0.1183, 0.852], ["Sr", 0.4919, 0.6872, 0.2364], ["Si", 0.912, 0.333, 0.5681], ["Sr", 0.9098, 0.0462, 0.5742], ["O", 0.1505, 0.2502, 0.8802], ["O", 0.2224, 0.0864, 0.7993], ["Sr", 0.3786, 0.2449, 0.596], ["Si", 0.6419, 0.2587, 0.5213], ["O", 0.954, 0.2631, 0.4041], ["Sr", 0.744, 0.5682, 0.5974], ["O", 0.998, 0.8588, 0.3342], ["O", 0.4815, 0.4631, 0.2166], ["N", 0.2285, 0.6604, 0.2254], ["Sr", 0.7581, 0.9273, 0.6823], ["Sr", 0.5318, 0.8516, 0.3478], ["Sr", 0.1703, 0.8505, 0.8254], ["Sr", 0.0807, 0.6261, 0.6551], ["O", 0.3296, 0.9291, 0.8991], ["Sr", 0.7699, 0.7284, 0.3843], ["Sr", 0.6721, 0.851, 0.8041], ["Sr", 0.3543, 0.7059, 0.8832], ["Sr", 0.6563, 0.7496, 0.5232], ["Si", 0.2372, 0.6744, 0.289], ["O", 0.0749, 0.5858, 0.3095], ["O", 0.9128, 0.713, 0.6657], ["Sr", 0.5225, 0.0888, 0.2662], ["O", 0.9026, 0.4678, 0.5891], ["O", 0.4849, 0.5126, 0.5621], ["Sr", 0.2853, 0.601, 0.5574], ["O", 0.615, 0.1114, 0.3616], ["O", 0.1048, 0.8906, 0.4582], ["Sr", 0.6989, 0.2694, 0.6542], ["Sr", 0.9927, 0.553, 0.7774], ["Sr", 0.1238, 0.2715, 0.4775], ["O", 0.7528, 0.3102, 0.2619], ["O", 0.2977, 0.0475, 0.2196], ["O", 0.0677, 0.3732, 0.5497], ["N", 0.1628, 0.0858, 0.5355], ["O", 0.623, 0.0444, 0.6935], ["H", 0.8414, 0.6581, 0.1949], ["H", 0.2843, 0.7489, 0.2047], ["H", 0.5035, 0.4506, 0.1829], ["H", 0.2959, 0.0295, 0.1845], ["H", 0.5546, 0.5656, 0.8464], ["H", 0.5505, 0.6097, 0.9039], ["H", 0.2729, 0.8968, 0.9289], ["H", 0.0337, 0.8911, 0.9276]]}, "definitions": "The barrier for holes is the channel's valence edge less the insulator's, and that for electrons is the insulator's conduction edge less the channel's. By our own rule, the glass's valence edge passes over one filled level for every 20 anions, which in oxides usually puts it 0.2 to 0.7 eV under the highest, and with nitrogen can put it further. Its conduction edge passes over up to as many empty levels that are spread over fewer than ten atoms.", "notes_on_the_results": {"why_null": "Most of this design's stacks have no gap, so charge can cross their interfaces and pin the line-up. The mean barriers are left null, as are those of each stack with no gap."}, "run_times": ["r²SCAN and HSE06 on the channel in our DFT code, 2 runs (3 to 12 atoms): 22 to 28 s each on 16 vCPUs (AMD EPYC, Intel Xeon).", "melt, quench and vibrations of the glass with PET-MAD, 6 runs (102 atoms): 2,215 to 2,663 s each on 4 vCPUs (AMD EPYC).", "r²SCAN relaxation of the glass in our DFT code, 5 runs (102 atoms): 178 to 888 s each on 16 vCPUs (AMD EPYC, Intel Xeon).", "levels of the glass in our DFT code, once with HSE06 and twice with dielectric-dependent PBE0, 5 runs (102 atoms): 378 to 586 s each on 16 vCPUs (AMD EPYC, Intel Xeon).", "r²SCAN relaxation of the glass in our DFT code, with no result: 641 s on 16 vCPUs (AMD EPYC).", "melt and quench of the film with PET-MAD, 16 runs (125 atoms): 1,751 to 2,594 s each on 4 vCPUs (AMD EPYC).", "relaxation of the sheet on the film with PET-MAD and D3, 16 runs (161 atoms): 197 to 983 s each on 4 vCPUs (AMD EPYC, Intel Xeon).", "r²SCAN+rVV10 relaxation of the stack in our DFT code, 16 runs (161 atoms): 87 to 239 s each on 16 vCPUs (AMD EPYC, Intel Xeon)."]}